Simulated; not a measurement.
{"formula": "Ca2Fe2Si2C", "space_group": "C2/m", "property": "altermagnetism and spin splitting", "method": {"name": "r²SCAN", "program": "dft", "known_error": "Its classing of a given order agreed with a second analysis for all 137 antiferromagnets in our tests, so it is as sure as the calculated order and structure."}, "notes": ["The remaining notes are on the crystal's structure and ground state.", "r²SCAN puts the magnetic metals Cr, Fe and Co too low in energy beside many of their compounds, so one that has been made can seem unstable, most of all where that element is among its competing phases.", "r²SCAN can give a metal moments that are too large, or that the real one lacks, and can choose the wrong order."], "structure": {"cell": {"a": 10.678, "b": 3.975, "c": 6.981, "beta": 130.8}, "sites": [["Ca", "4i", 0.4351, 0, 0.7029], ["Fe", "4i", 0.1976, 0, 0.0886], ["Si", "4i", 0.1631, 0, 0.7273], ["C", "2a", 0, 0, 0]], "relaxed_in": "r²SCAN", "starting_structure": "a calculated one, made by putting other elements into a structure from the Materials Project or the Crystallography Open Database and relaxing it with the learned potential PET-OMat"}, "values": {"is_altermagnet": false, "largest_spin_moment_within_a_sphere_μB": 1.13}, "ground_state": {"method": "r²SCAN", "program": "dft", "energy_above_hull_meV_per_atom": 65, "magnetic_order": "antiferromagnetic"}, "notes_on_the_results": {"notes": ["In the calculated order, spins are opposed in all of the Fe–Fe pairs at 2.92 Å and in all at 3.54 Å. The real crystal's pattern can be another.", "It isn't an altermagnet, since an inversion takes one spin's atoms to the other's, which makes the two spins' bands the same at every k-point. None of the orders that were searched is one."]}}